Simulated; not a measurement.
{"formula": "PdAu2O4", "space_group": "P4/ncc", "property": "lattice thermal conductivity", "of": {"temperature_K": 300}, "method": {"name": "the phonons' Boltzmann equation with three-phonon, four-phonon and isotope scattering but none by electrons, and wave-like tunnelling between branches, on forces from r²SCAN", "program": "The DFT code, phono3py 4.13 and FourPhonon 1.3, with our own scripts for the force constants", "known_error": "In our test on six metals, against the lattice's part in published calculations that have the electrons' scattering, three came within 15% and three were about 2 to 4 times too high, and four carbides and nitrides that we checked for their high values were 4 to 9 times too high."}, "notes": ["The conductivity is a mean over directions, for the perfect lattice as it is at 0 K, whether or not that survives to this temperature.", "The force constants were fitted to the forces in 50 randomly displaced supercells, without the long-range forces of Born charges, which need a gap.", "In r²SCAN the crystal has no gap, or one of under 0.1 eV. Heat that electrons carry, which is most of a good metal's, is left out, and so is their scattering of phonons. In our test, InAs, InSb and black phosphorus, whose calculated gaps are under 0.1 eV, came within 13% of their measured conductivities. Cu, TiC and θ-TaN came within 15% of the lattice's part in published calculations that have that scattering, but W was 4 times as high. Al was about 2 to 3.5 times as high as published even without it. TiN, HfN, TaC and NbC, which were checked for their high values, were 4 to 9 times as high as published lattice parts.", "The strongest bonds set the cubic forces' share, which says little of a loosely held atom.", "The carriers' medians are weighted by the heat that each mode carries, and that of the free path needn't be the product of the other two. These medians follow whichever modes still carry the heat, so more scattering can raise them.", "Branches are counted from the lowest at each wavevector.", "The phonons' mesh has 225 wavevectors, and a listed mode's share of the heat is that of all its equivalent wavevectors together. The modes nearest Γ also stand for the longer waves that the mesh misses, so their shares, and those of the lowest frequencies, depend on the mesh.", "Tunnelling between branches is in the conductivity, and is left out of the shares of the heat and of the medians.", "The crystal is taken as perfectly ordered, and any mixing of its elements on one kind of site, as in a solid solution, would usually lower the conductivity, and greatly if their masses differ widely.", "The heat capacity and the diffusivity too are the vibrations' alone.", "The supercells' electrons are smeared by 0.2 eV, which weakens any anomaly that comes from the Fermi surface.", "Wavevectors q are in the reciprocal axes of the conventional cell.", "The values leave out spin–orbit coupling."], "values": {"conductivity_W_per_m_K": 16, "conductivity_by_axis_W_per_m_K": {"a": 12, "b": 12, "c": 23}, "isotopically_pure_conductivity_W_per_m_K": 16, "conductivity_in_100_nm_grains_W_per_m_K": 9.5, "conductivity_by_axis_within_one_100_nm_grain_W_per_m_K": {"a": 6.8, "b": 6.8, "c": 15}, "frequency_below_which_heat_is_carried_in_100_nm_grains_cm-1": {"50%": 83, "90%": 171}, "percent_of_heat_by_the_lowest_three_branches_in_100_nm_grains": 42, "lattice_thermal_diffusivity_mm2_per_s": 6.4, "isochoric_heat_capacity_MJ_per_m3_K": 2.5, "heat_carriers": {"median_free_path_nm": 58, "median_speed_km_per_s": 2.4, "median_lifetime_ps": 24, "percent_of_heat_capacity_that_carries_half_the_heat": 2.8}, "frequency_below_which_heat_is_carried_cm-1": {"50%": 66, "90%": 148}, "percent_of_heat_by_frequency_cm-1": {"0 to 20": 5, "20 to 40": 21, "40 to 60": 18, "60 to 80": 17, "80 to 100": 12, "100 to 120": 7, "120 to 140": 7, "140 to 160": 4, "160 to 180": 3, "over 180": 5}, "percent_of_heat_by_branch": {"1": 20, "2": 25, "3": 13, "4": 8, "5": 3, "6": 2, "7 to 84": 28}, "modes_that_carry_the_most_heat": [{"branch": 2, "at": "q = (1/5, 0, 0)", "equivalent_wavevectors": 4, "frequency_cm-1": 20, "speed_km_per_s": 2.4, "lifetime_ps": 200, "percent_of_heat": 3.1}, {"branch": 2, "at": "q = (1/5, 0, 1/9)", "equivalent_wavevectors": 8, "frequency_cm-1": 25, "speed_km_per_s": 2.4, "lifetime_ps": 120, "percent_of_heat": 3.0}, {"branch": 1, "at": "q = (1/5, 0, 1/9)", "equivalent_wavevectors": 8, "frequency_cm-1": 24, "speed_km_per_s": 2.4, "lifetime_ps": 100, "percent_of_heat": 2.4}, {"branch": 1, "at": "q = (1/5, 0, 0)", "equivalent_wavevectors": 4, "frequency_cm-1": 17, "speed_km_per_s": 2.0, "lifetime_ps": 180, "percent_of_heat": 1.9}, {"branch": 1, "at": "q = (1/5, 1/5, 0)", "equivalent_wavevectors": 4, "frequency_cm-1": 19, "speed_km_per_s": 1.7, "lifetime_ps": 260, "percent_of_heat": 1.7}, {"branch": 2, "at": "q = (1/5, 1/5, 1/9)", "equivalent_wavevectors": 8, "frequency_cm-1": 32, "speed_km_per_s": 2.6, "lifetime_ps": 66, "percent_of_heat": 1.6}, {"branch": 3, "at": "q = (1/5, 0, 0)", "equivalent_wavevectors": 4, "frequency_cm-1": 35, "speed_km_per_s": 4.2, "lifetime_ps": 35, "percent_of_heat": 1.6}, {"branch": 3, "at": "q = (1/5, 0, 1/9)", "equivalent_wavevectors": 8, "frequency_cm-1": 45, "speed_km_per_s": 4.0, "lifetime_ps": 23, "percent_of_heat": 1.6}], "heat_capacity_weighted_anharmonic_linewidth_percent_of_frequency": 0.68, "cubic_forces_at_classical_thermal_displacements_percent_of_harmonic": 14, "four_phonon_percent_of_heat_carrying_phonons_scattering": 4, "tunnelling_percent_of_conductivity": 2}, "structure": {"origin_choice": 2, "cell": {"a": 8.043, "c": 5.557}, "sites": [["Pd", "4c", 0.25, 0.25, 0.0083], ["Au", "8f", 0.1203, 0.8797, 0.25], ["O", "16g", 0.0037, 0.2268, 0.025]], "relaxed_in": "r²SCAN", "starting_structure": "a guess, made by putting other elements into another crystal's structure, and relaxing or resizing it with learned potentials"}, "ground_state": {"method": "r²SCAN", "program": "dft", "energy_above_hull_meV_per_atom": 0, "magnetic_order": "none"}, "notes_on_the_results": {"notes": ["The conductivity would be 4% higher without four-phonon scattering, and 1% lower in the relaxation-time approximation.", "Our own correction for the longest sound waves, which phono3py's mesh samples poorly, gives 9% of the conductivity.", "The grains' walls are taken to scatter every phonon. The conductivity in grains includes 0.30 W/(m K) of tunnelling, which was calculated again with the walls' scattering added to the modes' widths. The values by axis within one grain include tunnelling.", "By the fitted force constants, the lowest optical mode at Γ is 64 cm⁻¹, moving the atoms mostly perpendicular to c, with 75% of its kinetic energy on Au and 23% on O; and the lowest mode of the waves that double the cell, at M, is 39 cm⁻¹, with 67% of its kinetic energy on Au, 18% on Pd and 15% on O. Under 40 cm⁻¹ the fit can be off by tens of cm⁻¹, and can hide a weak instability. A mode can be low because its atoms are heavy, so these shares needn't show which atom is held most loosely.", "A separate calculation of its harmonic spectrum, by frozen waves, found no imaginary mode at its own wavevectors."]}, "run_times": {"this_property": ["Drawing of randomly displaced supercells: 3 s on 4 vCPUs (AMD EPYC).", "r²SCAN single point, 54 runs: from 26 s (84 atoms, 18 k-points) to 5.4 min (140 atoms, 3×3×3 k-mesh) on 16 vCPUs, summing to 2.0 h.", "phono3py and FourPhonon, phonon Boltzmann transport with three-phonon scattering and randomly sampled four-phonon processes, after a fit of force constants to given forces (28 atoms, 225 three-phonon q-points): 4.7 min on 16 vCPUs (AMD EPYC).", "Together these used 34 vCPU-hours."]}}